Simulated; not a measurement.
{"material": "amorphous B₄₆H₃₈N₁₆ at 1.966 g/cm³", "nominal_atomic_percent": {"B": 46.0, "H": 38.0, "N": 16.0}, "how_its_cells_were_made": "Learned potentials (NEPs) cooled 6 melts of about 135 atoms (starting temperature 3100 to 3300 K) at 6.8 to 7.2 K/ps, at the stated density. Of several coolings of each, the amorphous one of lowest energy was annealed by the learned potential PET-MAD. The amorphous ones were 5 from NEP89. VASP, in r²SCAN+rVV10 without spin, then relaxed each glass's atoms at 0 K. Springs hindered gas molecules from forming while it was hot. The density is an input. So fast a quench leaves far more dangling bonds than a real film has, and the composition may really crystallise or unmix.", "remarks": ["Some of these results are doubtful; see the notes after them."], "cell": "Number 5 of 5. One cell's values scatter about the glass's.", "atoms_in_the_cell": {"B": 62, "H": 51, "N": 21}, "structure": {"method": "A learned potential's quench, last relaxed in r²SCAN+rVV10 by our DFT code.", "cubic_cell_side_angstrom": 9.502, "positions_angstrom": {"B": [[0.3, 1.27, 3.52], [7.16, 4.79, 8.55], [2.79, 3.6, 8.8], [5.7, 4.56, 7.53], [8.05, 9.21, 9.13], [6.48, 6.79, 5.81], [8.35, 6.5, 8.59], [5.19, 6.23, 7.05], [2.07, 5.63, 7.62], [5.89, 2.69, 2.65], [7.48, 0.93, 1.04], [9.45, 5.11, 1.65], [9.05, 4.13, 3.17], [0.26, 5.65, 3.3], [2.81, 8.0, 1.7], [2.38, 7.9, 8.54], [7.96, 7.1, 6.82], [7.33, 3.91, 3.29], [6.3, 8.01, 7.03], [8.21, 7.72, 2.1], [8.14, 1.28, 4.0], [6.0, 5.1, 5.95], [6.94, 2.44, 4.11], [1.63, 7.71, 6.39], [2.79, 3.61, 4.0], [2.71, 7.94, 4.17], [8.13, 5.46, 3.99], [8.49, 5.28, 7.41], [6.77, 1.13, 2.83], [0.69, 0.32, 7.72], [0.47, 3.06, 4.08], [5.66, 7.44, 8.51], [5.59, 5.74, 8.73], [2.02, 0.41, 5.55], [2.56, 5.74, 5.24], [7.24, 4.22, 6.88], [6.84, 2.07, 9.48], [0.12, 6.79, 2.03], [8.88, 7.11, 3.56], [6.36, 5.44, 2.85], [3.4, 1.29, 5.25], [5.74, 3.04, 0.87], [8.36, 6.35, 0.94], [8.25, 3.86, 1.69], [7.31, 3.69, 0.3], [3.87, 1.7, 7.69], [5.15, 9.4, 6.55], [6.6, 4.09, 1.81], [6.72, 6.91, 1.67], [6.91, 6.52, 9.45], [8.44, 2.39, 0.76], [7.69, 5.58, 5.89], [3.0, 3.58, 1.66], [8.46, 9.13, 1.3], [2.76, 5.76, 0.4], [2.87, 3.65, 6.42], [8.61, 1.05, 2.24], [7.33, 7.9, 8.44], [1.69, 2.3, 3.3], [7.19, 6.91, 3.32], [3.21, 5.8, 2.93], [5.87, 1.39, 1.3]], "H": [[4.6, 2.72, 6.1], [9.43, 2.29, 0.08], [5.19, 0.29, 4.46], [9.41, 6.71, 9.14], [5.97, 5.23, 1.61], [0.06, 4.77, 7.35], [6.59, 9.18, 6.59], [4.94, 0.63, 1.14], [4.31, 6.66, 1.38], [8.63, 1.57, 8.22], [0.35, 7.77, 8.02], [1.64, 9.27, 0.54], [4.86, 3.52, 0.31], [4.09, 6.49, 6.76], [5.41, 4.61, 5.06], [6.22, 0.12, 3.15], [1.31, 0.94, 8.52], [4.94, 3.06, 3.19], [8.78, 7.79, 6.29], [6.64, 1.82, 8.35], [3.23, 9.44, 0.25], [3.64, 1.97, 0.2], [4.98, 0.21, 8.61], [5.0, 3.65, 7.75], [3.83, 1.92, 3.21], [1.87, 1.87, 1.18], [6.19, 2.36, 5.03], [0.69, 0.23, 3.93], [1.16, 5.55, 4.01], [8.01, 0.32, 4.76], [6.67, 8.49, 4.54], [8.68, 5.27, 5.18], [0.78, 4.77, 0.9], [0.01, 0.71, 5.75], [3.33, 8.17, 7.88], [5.33, 5.49, 3.43], [8.12, 0.41, 7.19], [9.25, 7.82, 4.42], [0.9, 3.09, 1.56], [0.43, 1.0, 2.27], [3.84, 2.74, 1.64], [4.79, 5.43, 0.02], [1.08, 7.36, 1.6], [7.59, 3.11, 6.61], [4.89, 8.03, 9.19], [0.83, 1.96, 6.33], [2.53, 0.13, 2.93], [5.77, 7.65, 1.63], [9.33, 9.01, 0.41], [0.37, 3.24, 5.26], [5.34, 7.59, 4.18]], "N": [[3.12, 2.08, 3.92], [3.06, 6.56, 4.15], [4.62, 0.33, 5.29], [2.87, 4.37, 0.45], [2.85, 8.67, 2.92], [1.89, 6.33, 6.37], [6.33, 7.53, 4.42], [1.78, 2.65, 1.82], [2.79, 4.34, 5.23], [0.84, 0.94, 6.3], [2.51, 8.73, 0.41], [2.03, 8.52, 5.31], [1.13, 8.34, 7.68], [4.69, 0.58, 7.71], [3.21, 2.22, 8.82], [2.39, 4.22, 7.6], [3.3, 6.58, 1.6], [8.69, 0.56, 8.02], [3.66, 2.38, 6.38], [2.24, 6.43, 8.8], [3.11, 4.43, 2.86]]}}, "density": {"method": "It's an input.", "g_per_cm3": 1.97}, "pressure": {"method": "The static pressure at that density, in r²SCAN+rVV10 by our DFT code.", "known_error": "It was within 1.5 GPa of VASP's in 19 films. It depends on the quench, and isn't a prediction of a deposited film's stress.", "caution": "Some of these results are doubtful; see the notes after them.", "gpa": 11.5, "notes_on_the_results": {"caution": ["At this density the quenched network is strongly compressed, so the values below aren't those of a film that is free of stress."]}}, "thermal_conductivity": {"method": "Calculated by the harmonic theory of Allen and Feldman, in r²SCAN+rVV10 without spin, by our plane-wave PAW DFT code. That relaxed the cell's atoms again at its volume, to 0.003 eV/Å, and found its force constants by perturbation theory, at 500 eV and the k-point (¼, ¼, ¼). They were interpolated to 4×4×4 wavevectors, with the long-ranged forces of the Born charges. A mode's diffusivity sums its couplings to the others by the heat flux, and we gave that sum's delta function a Gaussian's standard deviation of 2.2 meV, which is four spacings of the lower half of the modes. The modes have Bose–Einstein statistics, and the structure is frozen at every temperature. Anharmonicity, the long free paths of sound waves, any electrons' heat and a film's interfaces are left out.", "known_error": "It failed its check, and can read far too low. For 17 films of silicon nitride, silicon and carbon at room temperature, it gave a median 0.7 of the measured value, and 0.4 to 1.0 for eight in ten. It told them apart no better than one constant does. Hydrogenated silicon came out at a third of the measured value, and a bulk diamond-like carbon at under a tenth. Three carbon films read 0.8 to 1.5 at room temperature, and 0.4 to 0.9 at 100 K.", "cautions": ["Some of these results are doubtful; see the notes after them."], "at_300_k_w_per_m_k": 1.03, "along_x_y_and_z_at_300_k_w_per_m_k": [0.58, 1.01, 1.51], "by_temperature_w_per_m_k": {"100 K": 0.372, "150 K": 0.578, "200 K": 0.758, "250 K": 0.91, "300 K": 1.03, "400 K": 1.22, "500 K": 1.34, "600 K": 1.42}, "notes_on_the_results": {"cautions": ["In this cell, halving or doubling the Gaussian changes the value at 100 K by 22%."]}}, "dielectric_response": {"method": "Perturbation theory in r²SCAN+rVV10 by our DFT code, on a shifted 2×2×2 mesh, with the ions' part from the harmonic modes at Γ. One soft mode can dominate that part in a cell.", "known_error": "These weren't checked against measurements, and defect levels in a quenched cell's gap can inflate them. In 16 cells the electronic constant was a median 7% above that of a method in VASP, and the static one 11%.", "electronic_dielectric_constant": 5.43, "static_dielectric_constant": 7.74, "mean_born_charges_e": {"B": 0.61, "H": 0.0, "N": -1.81}}, "notes_on_the_results": {"remarks": ["1 of the 6 melts ended with crystallites or stacked layers, and is left out."]}, "run_times": ["r²SCAN+rVV10 relaxation, perturbation theory with a field and Allen–Feldman sums in our DFT code (134 atoms): 532 s on 16 vCPUs (AMD EPYC)."]}